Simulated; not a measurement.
{"formula": "Na3PaNp2S6", "space_group": "C2/m", "property": "plasma frequency and Fermi velocity", "method": {"name": "r²SCAN", "program": "The DFT code and BoltzTraP2 26.3.1", "known_error": "In our tests on 28 metals, its plasma frequencies missed the measured ones by 13% in the median and were mostly too high, most of all in the magnets Fe and FeSn, at 1.7 and 2.6 times the measured."}, "notes": ["BoltzTraP2 interpolated the bands from 1568 irreducible k-points. The sums over the Fermi surface are at 300 K, without spin–orbit coupling. The plasma frequency is Drude's, unscreened. All electrons are taken to have one mean free path λ, which isn't calculated. Correlations that make electrons heavier are left out.", "In reality an actinide's 5f bands are much changed by spin–orbit coupling and by correlation, which are left out, so these figures are only a rough guide wherever those bands reach the Fermi level.", "These are the figures of the magnetic order that is given, and can change much with that order.", "The remaining notes are on the crystal's structure and ground state.", "Few compounds of Pa have been made, so a missing competing phase is likelier than usual.", "A partly filled 5f shell has several states in r²SCAN, and a calculation can end in one that is up to 0.1 eV per atom above the lowest, with another gap and another ranking of the magnetic orders.", "The ground state's moments on protactinium and neptunium are the spins alone, without the orbital moments that spin–orbit coupling brings. The real moments on protactinium and neptunium, and their order, may be quite different, or they may vanish.", "r²SCAN puts the filled 5f levels of protactinium and neptunium too high and the empty ones too low, which can close a gap, and then makes its magnetic order unreliable.", "r²SCAN can give a metal moments that are too large, or that the real one lacks, and can choose the wrong order."], "values": {"plasma_frequency_eV": 0.9, "rms_fermi_velocity_1e5_m_per_s": 1.29, "resistivity_times_mean_free_path_1e-16_ohm_m2": 92.3, "lowest_plasma_frequency_eV": 0.69, "highest_plasma_frequency_eV": 1.16, "resistivity_times_mean_free_path_along_best_axis_1e-16_ohm_m2": 59.6, "resistivity_times_mean_free_path_along_worst_axis_1e-16_ohm_m2": 134, "spin_polarisation_of_current_percent": 100}, "structure": {"cell": {"a": 7.017, "b": 12.136, "c": 7.071, "beta": 109.12}, "sites": [["Na", "2a", 0, 0, 0], ["Na", "4g", 0, 0.3328, 0], ["Pa", "2d", 0, 0.5, 0.5], ["Np", "4h", 0, 0.1682, 0.5], ["S", "4i", 0.2512, 0, 0.7336], ["S", "8j", 0.2436, 0.3369, 0.7363]], "relaxed_in": "r²SCAN", "starting_structure": "a calculated one from the Alexandria database"}, "ground_state": {"method": "r²SCAN", "program": "dft", "energy_above_hull_meV_per_atom": 22, "magnetic_order": "ferromagnetic"}, "notes_on_the_results": {"notes": ["The plasma frequency is 1.16 eV at 5° from the normal to the bc plane, 0.79 at 5° from c and 0.69 along b, with a root mean square of 0.90.", "The resistivity times λ is 59.6 × 10⁻¹⁶ Ω m² at 4° from the normal to the bc plane, 121 at 4° from c and 134 along b, with a harmonic mean of 92.3.", "The mean plasma frequency is 0.90 eV for the majority spin and 0.01 eV for the minority spin, which add in squares. In these sums the two spins have 0.45 and 0.00 states per eV and atom. With one relaxation time, the current's spin polarisation is 100%, in favour of the majority spin."]}, "run_times": {"this_property": ["r²SCAN single point with band energies, 9 runs (12 atoms, 288 k-points, spin-polarised): from 82 s (bands at 320 k-points) to 5.2 min (bands at 522 k-points) on 16 vCPUs, summing to 33 min.", "BoltzTraP2, band interpolation and Boltzmann transport, 4 runs (12 atoms): from 3 s (9 bands, 84 irreducible k-points) to 11 s (8 bands, 1,568 irreducible k-points) on 4 vCPUs (Intel Xeon), summing to 23 s.", "Together these used 8.9 vCPU-hours."]}}